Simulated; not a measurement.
{"formula": "CeB6", "space_group": "Pm-3m", "property": "relaxed structure and ground state", "method": {"name": "B3LYP", "program": "dft", "in_general": "The crystal is relaxed with density functional theory in a plane-wave PAW code, using B3LYP, a hybrid functional that was fitted to molecules, with a fifth of exact exchange, with spin. DFT starts from a learned potential's guess (PET-MAD or PET-OMat) where that lies near the starting structure, and from the starting structure too where the guess goes far. A few collinear magnetic orders are tried wherever a moment survives, and the relaxation keeps the starting symmetry unless such an order lowers it. All this is at 0 K, for perfectly ordered crystals, without zero-point energy, spin–orbit coupling, a Hubbard U or long-range dispersion forces. Here r²SCAN relaxes each crystal first and searches its magnetic orders. B3LYP then relaxes it again on a coarser k-mesh, and its energy is corrected to the usual mesh by the change that r²SCAN shows between the two. In HSE06, where we tested it, that leaves an error of about 2 meV per atom in an insulator, and up to 20 in a metal. Where both functionals give a crystal no moments and a gap of over 0.15 eV, and r²SCAN shows that the coarser mesh displaces its structure, that is corrected in the same way.", "caveats": ["Elemental Ce has several states of the f electrons in B3LYP, and we haven't checked that the lowest is found. So a formation energy is less sure than usual."]}, "notes": ["Ce's 4f electrons are in the valence. Functionals often place such levels poorly, and we haven't tested B3LYP on them.", "B3LYP began from r²SCAN's result, and ran on a coarser k-mesh. Its energy is corrected to the usual mesh by the change that r²SCAN shows between the two, which in a metal leaves it uncertain by 5 to 20 meV per atom.", "Elemental Ce has several states of the f electrons in B3LYP, and we haven't checked that the lowest is found. So a formation energy is less sure than usual."], "structure": {"cell": {"a": 4.149}, "sites": [["Ce", "1a", 0, 0, 0], ["B", "6f", 0.2004, 0.5, 0.5]], "relaxed_in": "B3LYP", "starting_structure": "a measured one from the Crystallography Open Database", "before_relaxation": {"space_group": "Pm-3m", "cell": {"a": 4.141}, "sites": [["Ce", "1a", 0, 0, 0], ["B", "6f", 0.2011, 0.5, 0.5]]}}, "values": {"volume_Å3_per_atom": 10.2, "density_g_per_cm3": 4.77, "formation_energy_eV_per_atom": -0.582, "band_gap_eV": 0.0, "magnetic_order": "antiferromagnetic", "net_spin_moment_μB_per_formula_unit": 0.0, "largest_atomic_spin_moment_μB": 1.0}, "measured": ["Measured at 298 K: a = 4.141 Å (Tanaka and Ōnuki, Acta Crystallographica B, 2002; COD 2103136). The relaxed volume is 0.6% larger. In the measured cell, the relaxed fractional coordinates put every atom within 0.01 Å of its measured place."], "notes_on_the_results": {"notes": ["Relaxed CeB₆: space group Pm-3m, 7 atoms in the primitive cell, 10.20 Å³ per atom, 4.77 g/cm³", "Neighbours: Ce has 24 B at 3.05 Å. B has 5 B (1 at 1.66 and 4 at 1.76 Å) and 4 Ce at 3.05 Å.", "Formation energy: −0.582 eV per atom, from double hcp Ce (space group P6_3/mmc, ferromagnetic in the lowest state that our search found in B3LYP; B3LYP puts this form 18 meV per atom lower than fcc Ce) and α-rhombohedral B (space group R-3m).", "Magnetism: undecided, since the states that were compared may fill their orbitals differently. The results here are for the one that ends lowest, which is antiferromagnetic, with no net moment. That doubt is from r²SCAN's search. Spins are opposed in 2/3 of the Ce–Ce pairs at 4.15 Å and in 2/3 at 5.87 Å. The spins form alternating (110) layers, 2.9 Å apart. The moments within atomic spheres, whose radii are about 0.4 of each atom's shortest bond and so grow with it, are Ce ±1.00 μB. r²SCAN searched the magnetic orders from five collinear starts, and its best with opposed spins was then relaxed in B3LYP, as were parallel spins. In B3LYP it lies 3.5 meV per Ce below them, give or take 140 on these k-meshes, which is too little to rank them.", "The d or f electrons can settle in several states. Started with a U on them, they end 17 meV per atom lower than from the usual start, before B3LYP moves any atom, and that state is given. The U itself isn't in the result. In a metal so small a difference may come from the coarse k-mesh, so the other state may be the lower.", "r²SCAN had relaxed the crystal to 10.04 Å³ per atom.", "Band gap (B3LYP): none, so it is a metal."]}, "run_times": {"this_calculation": ["r²SCAN single point, 10 runs: from 3 s (7 atoms, 500 k-points, light settings) to 50 s (14 atoms, 128 k-points, spin-polarised) on 4 vCPUs, summing to 2.7 min.", "r²SCAN single point, 3 runs (spin-polarised): from 13 s (7 atoms, 1,152 k-points) to 33 s (14 atoms, 588 k-points) on 16 vCPUs (AMD EPYC), summing to 62 s.", "r²SCAN relaxation (7 atoms, 9×9×9 k-mesh, spin-polarised, 5 steps): 17 s on 4 vCPUs (AMD EPYC).", "r²SCAN relaxation (14 atoms, 300 k-points, spin-polarised, 4 steps): 23 s on 16 vCPUs (AMD EPYC).", "B3LYP single point, 4 runs (spin-polarised): from 66 s to 3.5 min (both of those: 7 atoms, 256 k-points) on 16 vCPUs, summing to 9.1 min.", "PBEsol+U single point, 8 runs (spin-polarised): from 2 s to 8 s (both of those: 7 atoms, 32 k-points) on 4 vCPUs (AMD EPYC), summing to 37 s.", "PBEsol+U search for the lowest filling of the orbitals, 2 runs (spin-polarised, light settings): 2 s (7 atoms, 32 k-points) and 8 s (14 atoms, 16 k-points) on 4 vCPUs (AMD EPYC).", "B3LYP relaxation, 2 runs (spin-polarised): 9.4 min (7 atoms, 256 k-points, 4 steps) and 13 min (14 atoms, 128 k-points, 5 steps) on 16 vCPUs (Intel Xeon).", "Together these used 9.1 vCPU-hours."]}}